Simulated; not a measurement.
{"formula": "YAlO3", "space_group": "R-3c", "property": "band gap under pressure", "method": {"name": "r²SCAN, from cells of slightly less and more volume with the shape and atoms relaxed, at 0 K", "program": "dft", "known_error": "In our tests of r²SCAN on nine mostly stiff crystals without moments, the gap's dE/d ln V was on average 1.0 eV from the measured one and its dE/dP 7 meV per GPa, though a soft crystal's error per GPa can be many times that."}, "notes": ["The remaining notes are on the crystal's structure and ground state.", "The gap in r²SCAN is typically 20 to 30% too narrow, by our tests."], "caution": "Some of these results are doubtful; see the notes after them.", "values": {"gap_slope_with_pressure_meV_per_GPa": 7.3, "gap_slope_with_log_volume_eV": -1.54, "least_direct_gap_slope_with_log_volume_eV": -1.6, "hydrostatic_bulk_modulus_GPa": 210}, "measured": ["Measured on YAlO3 (Pnma): bulk modulus 204 GPa (room-temperature measured value quoted from Poirier).", "Measured on YAlO3 (Pnma): bulk modulus 200.4 GPa."], "structure": {"cell": {"a": 5.261, "c": 12.638}, "sites": [["Y", "6a", 0, 0, 0.25], ["Al", "6b", 0, 0, 0], ["O", "18e", 0.4264, 0, 0.25]], "relaxed_in": "r²SCAN", "starting_structure": "a calculated one from the Open Quantum Materials Database"}, "ground_state": {"method": "r²SCAN", "program": "dft", "energy_above_hull_meV_per_atom": 26, "band_gap_eV": 5.67, "magnetic_order": "none"}, "notes_on_the_results": {"notes": ["With 2% less and more volume (steps of 0.02 in ln V), and the shape and atoms relaxed, the pressure changes by +4.38 and −4.03 GPa, which is a bulk modulus of 210 GPa. Each 1% of volume changes a by 0.31% and c by 0.39%.", "The r²SCAN gap changes by +30 meV when squeezed and by −32 meV when stretched, so dE/d ln V is −1.54 eV and dE/dP is 7.3 meV per GPa.", "The least direct gap changes by +31 meV when squeezed and by −33 meV when stretched, so its dE/d ln V is −1.60 eV and its dE/dP is 7.6 meV per GPa.", "Its elastic constants didn't settle whether the structure is mechanically stable, and these results are for it with its symmetry kept.", "The remaining notes are on the crystal's structure and ground state.", "The crystal lies 26 meV per atom above another structure of this formula, one from the Materials Project in space group Pnma."]}, "run_times": {"this_property": ["r²SCAN relaxation in a fixed cell, 2 runs (10 atoms, 7×7×7 k-mesh): 13 s (1 step) and 14 s (2 steps) on 4 vCPUs (AMD EPYC).", "r²SCAN relaxation in a fixed cell, 3 runs (10 atoms, 7×7×7 k-mesh): from 5 s (1 step) to 7 s (3 steps) on 16 vCPUs (AMD EPYC), summing to 17 s.", "r²SCAN single point with band energies, 3 runs (10 atoms, 108 k-points, bands at 35 k-points): 8 to 9 s each on 4 vCPUs (AMD EPYC), summing to 25 s.", "Together these used 8.0 vCPU-minutes."]}}